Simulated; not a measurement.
{"series": "Selective deposition: a molecule's loss from a layer of Si(nPr)(OMe)₃ [trimethoxy(propyl)silane] on each surface, by H₂O [water]", "what_changes": "the surface", "about": "These values are gathered from the members' own records, and the series may have further members that aren't given here. A pair of members is compared in the methods that have both. The methods disagree on it if two put it in opposite orders, each by more than any stated margin, and it's otherwise too close to tell if one is within that margin. Signs are counted likewise. A percentage is null where the mean size is within the margin. Agreement between methods doesn't show that they're right.", "quantities": [{"quantity": "the energy of the fastest reaction's top, from the reactants, in eV", "methods_and_checks": ["Each member is the first loss from one small, full layer, of a molecule from its better-held half (or of the nearest pairs, for a disulfide). A molecule's going back as it came is left out of the losses by heat. Which sorts were searched depends on what lies near those molecules, such as a proton of the face's, so a difference between members may be their packings' doing. A lower path, or another reaction altogether, may exist. Plane-wave PAW DFT on slabs in the DFT code. Learned potentials proposed the structures, r²SCAN+rVV10 converged them, and any other method is a single point on those. Energies have no zero-point terms. The fastest of the searched reactions is taken for each member, by transition-state theory at 250 °C and 10 Pa, so its sort can change along the series. No rate can exceed the gas's collisions with a site. A star marks what is bound to the surface, and an amorphous face is one small patch, whose sites may not be typical. A product can fall back until its by-product leaves, or until a further step uses it up, which is assumed to take a second. An H atom that splits off an arriving molecule on a metal is assumed not to return. This method's transition states missed our check against measurements: r²SCAN+rVV10 put 18 of 19, mostly of small molecules on silicon and metals, lower against the gas than experiments do, and was off by 0.38 eV on average (76% of their mean size, or 3.7 decades in a rate at 250 °C), and rev-vdW-DF2 by 0.30 eV (59%). A second check judged r²SCAN+rVV10's mean errors by pass marks that we fixed beforehand. Its measurements are mostly of small molecules, and its desorptions mostly of weakly bound ones, near 200 K. The 55 free-energy barriers to desorption from metals were 22% off, mostly too high, which passes, but is no better than guessing one value for all (rev-vdW-DF2 was 30% off, mostly too low, and misses). Without Au and Ag r²SCAN+rVV10's error is 32%, which would miss. The 31 on bare oxides and graphite were 18% off, which passes (rev-vdW-DF2 was 29% off, and misses). The 20 prefactors of desorption were 1.5 decades off, mostly too high, which only just passes, but is no better than guessing one value for all. The 16 free-energy barriers to a first reaction on metals were 26% off, mostly too low, which misses (rev-vdW-DF2 was 26% off, mostly too low, and misses). The 14 free-energy barriers to a layer's decomposition on metals were 51% off, mostly too high, which misses, and is no better than guessing one value for all (rev-vdW-DF2 was 50% off, and misses). The worst was four times too high, in a perfect layer that left its fragments no free site, and 3 more layers gave no value. The 10 chances that a precursor reacts at a collision were 4.2 decades off, too high in 8, which misses, and is no better than guessing one value for all (rev-vdW-DF2 was 4.0 decades off, too high in 8, and misses). About half of those references are our estimates from the dose that saturates a face, whereas the calculation is for its best site. The 12 chances that H₂ or CH₄ reacts at a collision with a metal were 1.6 decades off, too high in 12, which passes (rev-vdW-DF2 was 1.0 decades off, too high in 10, and passes). The 43 full layers' densities were 27% off, which misses. On metals the outcome was right for 42 of 43 molecules that react on heating, and 18 of 27 that leave whole, which misses. Another 5 of its slowest cases hadn't ended. No rate was checked for a precursor of Mo, Ru or Hf, on a native oxide, or for any precursor on a layer. These are calculated steps on ideal slabs, and no forecast of whether or where a film grows, even where the methods agree. A rule that we built on such steps called 22 of 50 published cases of selective deposition rightly (44%), where always saying “no selectivity” gets 25."], "members": [{"member": "TiN(111), with a full layer of O in the places of the next N, and H on one O in three", "note": "C₅H₁₃O₃Si* + H₂O → C₅H₁₄O₃Si + OH*. A stretch of its way has no located saddle, and a higher one may lie there. Its cell is the wider one. Our oxidised TiN ends in a closed, ordered layer, in which each O is bonded to three Ti, with no terminal OH or open Ti. In r²SCAN+rVV10 at 250 °C, eight inhibitors reacted 3 to 26 decades more slowly on it than on our amorphous TiO₂, so a real, disordered oxide on TiN may be far more reactive.", "r²SCAN+rVV10": 1.78, "rev-vdW-DF2": 1.82, "optB88-vdW": 1.84}, {"member": "amorphous HfO₂ with 6.7 OH per nm²", "note": "C₅H₁₃O₃Si* + H₂O → C₅H₁₄O₃Si + OH*. In r²SCAN+rVV10 its products lie 0.77 eV above that top, which can matter more to its rate. The layer is crowded, in that its weakest molecule gains 0.5 eV less than a lone one in r²SCAN+rVV10. Any one molecule's loss can relieve that, so a fast loss may only thin the layer.", "r²SCAN+rVV10": 0.15, "rev-vdW-DF2": 0.24, "optB88-vdW": 0.2, "HSE06-D3(BJ)": 0.28, "ωB97M-V": 0.27}, {"member": "amorphous SiO₂ with 4.1 OH per nm²", "note": "C₅H₁₃O₂Si* + H₂O → C₅H₁₄O₃Si + H*. The layer is crowded, in that its weakest molecule gains 0.3 eV less than a lone one in r²SCAN+rVV10. Any one molecule's loss can relieve that, so a fast loss may only thin the layer.", "r²SCAN+rVV10": 0.93, "rev-vdW-DF2": 0.95, "optB88-vdW": 0.96, "HSE06-D3(BJ)": 1.08, "ωB97M-V": 1.05}, {"member": "amorphous Ta₂O₅ with 4.7 OH per nm²", "note": "C₅H₁₃O₃Si* + H₂O → C₅H₁₄O₃Si + OH*. In r²SCAN+rVV10 its products lie 0.91 eV above that top, which can matter more to its rate. The layer is crowded, in that its weakest molecule gains 0.3 eV less than a lone one in r²SCAN+rVV10. Any one molecule's loss can relieve that, so a fast loss may only thin the layer. ", "r²SCAN+rVV10": 0.55, "rev-vdW-DF2": 0.57, "optB88-vdW": 0.56, "HSE06-D3(BJ)": 0.68, "ωB97M-V": 0.71}, {"member": "amorphous TiO₂ with 4.1 OH per nm²", "note": "C₅H₁₃O₃Si* + H₂O → C₅H₁₄O₃Si + OH*. In r²SCAN+rVV10 its products lie 1.05 eV above that top, which can matter more to its rate. The layer is crowded, in that its weakest molecule gains 0.6 eV less than a lone one in r²SCAN+rVV10. Any one molecule's loss can relieve that, so a fast loss may only thin the layer. ", "r²SCAN+rVV10": 0.37, "rev-vdW-DF2": 0.47, "optB88-vdW": 0.42, "HSE06-D3(BJ)": 0.54, "ωB97M-V": 0.52}, {"member": "amorphous WO₃ with 4.1 OH per nm² (a model of tungsten's native oxide)", "note": "C₅H₁₃O₂Si* + H₂O → C₅H₁₄O₃Si + H*. In r²SCAN+rVV10 its products lie 0.38 eV above that top, which can matter more to its rate. D3's coefficients for W switch near these structures, by a step of about 0.13 eV for each such atom, so HSE06-D3(BJ)'s values are less sure. The layer is crowded, in that its weakest molecule gains 0.3 eV less than a lone one in r²SCAN+rVV10. Any one molecule's loss can relieve that, so a fast loss may only thin the layer. ", "r²SCAN+rVV10": 0.53, "rev-vdW-DF2": 0.64, "optB88-vdW": 0.64, "HSE06-D3(BJ)": 0.76, "ωB97M-V": 0.65}, {"member": "bare C54-TiSi₂(001)", "note": "C₅H₁₃O₂Si* + H₂O → C₅H₁₄O₂Si + OH*. In r²SCAN+rVV10 its products lie 0.77 eV above that top, which can matter more to its rate. ", "r²SCAN+rVV10": -0.17, "rev-vdW-DF2": -0.17, "optB88-vdW": -0.22}, {"member": "bare Mo(110)", "note": "C₅H₁₃O₂Si* + H₂O → C₅H₁₄O₂Si + OH*. In r²SCAN+rVV10 its products lie 0.62 eV above that top, which can matter more to its rate. Its cell is the wider one. The layer is crowded, in that its weakest molecule gains 1.0 eV less than a lone one in r²SCAN+rVV10. Any one molecule's loss can relieve that, so a fast loss may only thin the layer. At the end of the path of C₅H₁₃O₂Si* + H₂O → C₅H₁₄O₂Si + OH*, what should leave has one of its H atoms on the metal. So that state isn't the equation's products, and no energy is given for those on the surface. ", "r²SCAN+rVV10": 0.03, "rev-vdW-DF2": 0.13, "optB88-vdW": 0.14}, {"member": "bare Pt(111)", "note": "C₆H₁₅O₃Si* + H₂O → Si(nPr)(OMe)₃ + OH*. In r²SCAN+rVV10 its products lie 0.60 eV above that top, which can matter more to its rate. Its cell is the wider one. The layer is crowded, in that its weakest molecule gains 0.3 eV less than a lone one in r²SCAN+rVV10. Any one molecule's loss can relieve that, so a fast loss may only thin the layer. ", "r²SCAN+rVV10": 1.03, "rev-vdW-DF2": 1.14, "optB88-vdW": 1.16}, {"member": "bare Ru(0001)", "note": "C₆H₁₅O₃Si* + H₂O → Si(nPr)(OMe)₃ + OH*. Its cell is the wider one. The layer is crowded, in that its weakest molecule gains 0.7 eV less than a lone one in r²SCAN+rVV10. Any one molecule's loss can relieve that, so a fast loss may only thin the layer.", "r²SCAN+rVV10": 0.54, "rev-vdW-DF2": 0.69, "optB88-vdW": 0.68}, {"member": "bare TiN(100)", "note": "C₅H₁₃O₂Si* + H₂O → C₅H₁₄O₃Si + H*. In r²SCAN+rVV10 its products lie 0.45 eV above that top, which can matter more to its rate. Its cell is the wider one. ", "r²SCAN+rVV10": 0.89, "rev-vdW-DF2": 0.96, "optB88-vdW": 0.97}, {"member": "wurtzite CoO(0001) with 5.7 bridging OH per nm² (a model of cobalt's native oxide)", "note": "C₅H₁₃O₃Si* + H₂O → C₅H₁₄O₃Si + OH*. In r²SCAN+rVV10 its products lie 1.04 eV above that top, which can matter more to its rate. At the end of the path of C₅H₁₃O₃Si* + H₂O → C₅H₁₄O₃Si + OH*, what should leave has bonded to the rest of the co-reactant. So that state isn't the equation's products, and no energy is given for those on the surface. On the cobalt oxide, rev-vdW-DF2 and optB88-vdW nearly close the slab's gap (to 0.1 and 0.2 eV, against 0.9 in r²SCAN+rVV10 and 2.6 in HSE06-D3(BJ)), so their values there deserve less trust. For two layers' loss by heat they put the products 0.4 to 1.1 eV (18 to 36%) below r²SCAN+rVV10's, where HSE06-D3(BJ) put them 0.3 eV above.", "r²SCAN+rVV10": 0.22, "rev-vdW-DF2": 0.33, "optB88-vdW": 0.29, "HSE06-D3(BJ)": 0.3}], "agreement": {"margin": 0.03, "all methods": {"on_each_member's_sign": {"agree": 11, "disagree": 0, "too_close_to_tell": 1}, "on_each_pair's_order": {"agree": 61, "disagree": 1, "too_close_to_tell": 4}}, "rev-vdW-DF2 against r²SCAN+rVV10": {"on_each_member's_sign": {"agree": 11, "disagree": 0, "too_close_to_tell": 1}, "on_each_pair's_order": {"agree": 62, "disagree": 0, "too_close_to_tell": 4}, "mean_difference": 0.0767, "mean_absolute_difference_as_percent_of_the_mean_size": 12.8, "mean_absolute_difference_in_changes_between_members_as_percent_of_their_mean_size": 8.9}, "optB88-vdW against r²SCAN+rVV10": {"on_each_member's_sign": {"agree": 11, "disagree": 0, "too_close_to_tell": 1}, "on_each_pair's_order": {"agree": 62, "disagree": 0, "too_close_to_tell": 4}, "mean_difference": 0.0658, "mean_absolute_difference_as_percent_of_the_mean_size": 12.4, "mean_absolute_difference_in_changes_between_members_as_percent_of_their_mean_size": 10.4}, "HSE06-D3(BJ) against r²SCAN+rVV10": {"on_each_member's_sign": {"agree": 6, "disagree": 0}, "on_each_pair's_order": {"agree": 13, "disagree": 0, "too_close_to_tell": 2}, "mean_difference": 0.148, "mean_absolute_difference_as_percent_of_the_mean_size": 32.4, "mean_absolute_difference_in_changes_between_members_as_percent_of_their_mean_size": 17.6}, "ωB97M-V against r²SCAN+rVV10": {"on_each_member's_sign": {"agree": 5, "disagree": 0}, "on_each_pair's_order": {"agree": 9, "disagree": 0, "too_close_to_tell": 1}, "mean_difference": 0.134, "mean_absolute_difference_as_percent_of_the_mean_size": 26.5, "mean_absolute_difference_in_changes_between_members_as_percent_of_their_mean_size": 6.3}}}, {"quantity": "the fastest reaction's barrier from the bound molecule, in eV", "methods_and_checks": ["Each member is the first loss from one small, full layer, of a molecule from its better-held half (or of the nearest pairs, for a disulfide). A molecule's going back as it came is left out of the losses by heat. Which sorts were searched depends on what lies near those molecules, such as a proton of the face's, so a difference between members may be their packings' doing. A lower path, or another reaction altogether, may exist. Plane-wave PAW DFT on slabs in the DFT code. Learned potentials proposed the structures, r²SCAN+rVV10 converged them, and any other method is a single point on those. Energies have no zero-point terms. The fastest of the searched reactions is taken for each member, by transition-state theory at 250 °C and 10 Pa, so its sort can change along the series. No rate can exceed the gas's collisions with a site. A star marks what is bound to the surface, and an amorphous face is one small patch, whose sites may not be typical. A product can fall back until its by-product leaves, or until a further step uses it up, which is assumed to take a second. An H atom that splits off an arriving molecule on a metal is assumed not to return. This method's transition states missed our check against measurements: r²SCAN+rVV10 put 18 of 19, mostly of small molecules on silicon and metals, lower against the gas than experiments do, and was off by 0.38 eV on average (76% of their mean size, or 3.7 decades in a rate at 250 °C), and rev-vdW-DF2 by 0.30 eV (59%). A second check judged r²SCAN+rVV10's mean errors by pass marks that we fixed beforehand. Its measurements are mostly of small molecules, and its desorptions mostly of weakly bound ones, near 200 K. The 55 free-energy barriers to desorption from metals were 22% off, mostly too high, which passes, but is no better than guessing one value for all (rev-vdW-DF2 was 30% off, mostly too low, and misses). Without Au and Ag r²SCAN+rVV10's error is 32%, which would miss. The 31 on bare oxides and graphite were 18% off, which passes (rev-vdW-DF2 was 29% off, and misses). The 20 prefactors of desorption were 1.5 decades off, mostly too high, which only just passes, but is no better than guessing one value for all. The 16 free-energy barriers to a first reaction on metals were 26% off, mostly too low, which misses (rev-vdW-DF2 was 26% off, mostly too low, and misses). The 14 free-energy barriers to a layer's decomposition on metals were 51% off, mostly too high, which misses, and is no better than guessing one value for all (rev-vdW-DF2 was 50% off, and misses). The worst was four times too high, in a perfect layer that left its fragments no free site, and 3 more layers gave no value. The 10 chances that a precursor reacts at a collision were 4.2 decades off, too high in 8, which misses, and is no better than guessing one value for all (rev-vdW-DF2 was 4.0 decades off, too high in 8, and misses). About half of those references are our estimates from the dose that saturates a face, whereas the calculation is for its best site. The 12 chances that H₂ or CH₄ reacts at a collision with a metal were 1.6 decades off, too high in 12, which passes (rev-vdW-DF2 was 1.0 decades off, too high in 10, and passes). The 43 full layers' densities were 27% off, which misses. On metals the outcome was right for 42 of 43 molecules that react on heating, and 18 of 27 that leave whole, which misses. Another 5 of its slowest cases hadn't ended. No rate was checked for a precursor of Mo, Ru or Hf, on a native oxide, or for any precursor on a layer. These are calculated steps on ideal slabs, and no forecast of whether or where a film grows, even where the methods agree. A rule that we built on such steps called 22 of 50 published cases of selective deposition rightly (44%), where always saying “no selectivity” gets 25."], "members": [{"member": "TiN(111), with a full layer of O in the places of the next N, and H on one O in three", "note": "C₅H₁₃O₃Si* + H₂O → C₅H₁₄O₃Si + OH*. A stretch of its way has no located saddle, and a higher one may lie there. Its cell is the wider one. Our oxidised TiN ends in a closed, ordered layer, in which each O is bonded to three Ti, with no terminal OH or open Ti. In r²SCAN+rVV10 at 250 °C, eight inhibitors reacted 3 to 26 decades more slowly on it than on our amorphous TiO₂, so a real, disordered oxide on TiN may be far more reactive.", "r²SCAN+rVV10": 2.48, "rev-vdW-DF2": 2.46, "optB88-vdW": 2.55}, {"member": "amorphous HfO₂ with 6.7 OH per nm²", "note": "C₅H₁₃O₃Si* + H₂O → C₅H₁₄O₃Si + OH*. In r²SCAN+rVV10 its products lie 0.77 eV above that top, which can matter more to its rate. The layer is crowded, in that its weakest molecule gains 0.5 eV less than a lone one in r²SCAN+rVV10. Any one molecule's loss can relieve that, so a fast loss may only thin the layer.", "r²SCAN+rVV10": 0.88, "rev-vdW-DF2": 0.81, "optB88-vdW": 0.83, "HSE06-D3(BJ)": 0.87, "ωB97M-V": 0.98}, {"member": "amorphous SiO₂ with 4.1 OH per nm²", "note": "C₅H₁₃O₂Si* + H₂O → C₅H₁₄O₃Si + H*. The layer is crowded, in that its weakest molecule gains 0.3 eV less than a lone one in r²SCAN+rVV10. Any one molecule's loss can relieve that, so a fast loss may only thin the layer.", "r²SCAN+rVV10": 1.39, "rev-vdW-DF2": 1.33, "optB88-vdW": 1.4, "HSE06-D3(BJ)": 1.45, "ωB97M-V": 1.46}, {"member": "amorphous Ta₂O₅ with 4.7 OH per nm²", "note": "C₅H₁₃O₃Si* + H₂O → C₅H₁₄O₃Si + OH*. In r²SCAN+rVV10 its products lie 0.91 eV above that top, which can matter more to its rate. The layer is crowded, in that its weakest molecule gains 0.3 eV less than a lone one in r²SCAN+rVV10. Any one molecule's loss can relieve that, so a fast loss may only thin the layer. ", "r²SCAN+rVV10": 1.1, "rev-vdW-DF2": 1.07, "optB88-vdW": 1.1, "HSE06-D3(BJ)": 1.19, "ωB97M-V": 1.21}, {"member": "amorphous TiO₂ with 4.1 OH per nm²", "note": "C₅H₁₃O₃Si* + H₂O → C₅H₁₄O₃Si + OH*. In r²SCAN+rVV10 its products lie 1.05 eV above that top, which can matter more to its rate. The layer is crowded, in that its weakest molecule gains 0.6 eV less than a lone one in r²SCAN+rVV10. Any one molecule's loss can relieve that, so a fast loss may only thin the layer. ", "r²SCAN+rVV10": 1.28, "rev-vdW-DF2": 1.22, "optB88-vdW": 1.26, "HSE06-D3(BJ)": 1.34, "ωB97M-V": 1.41}, {"member": "amorphous WO₃ with 4.1 OH per nm² (a model of tungsten's native oxide)", "note": "C₅H₁₃O₂Si* + H₂O → C₅H₁₄O₃Si + H*. In r²SCAN+rVV10 its products lie 0.38 eV above that top, which can matter more to its rate. D3's coefficients for W switch near these structures, by a step of about 0.13 eV for each such atom, so HSE06-D3(BJ)'s values are less sure. The layer is crowded, in that its weakest molecule gains 0.3 eV less than a lone one in r²SCAN+rVV10. Any one molecule's loss can relieve that, so a fast loss may only thin the layer. ", "r²SCAN+rVV10": 0.91, "rev-vdW-DF2": 0.94, "optB88-vdW": 0.99, "HSE06-D3(BJ)": 1.06, "ωB97M-V": 0.97}, {"member": "bare C54-TiSi₂(001)", "note": "C₅H₁₃O₂Si* + H₂O → C₅H₁₄O₂Si + OH*. In r²SCAN+rVV10 its products lie 0.77 eV above that top, which can matter more to its rate. ", "r²SCAN+rVV10": 0.75, "rev-vdW-DF2": 0.64, "optB88-vdW": 0.64}, {"member": "bare Mo(110)", "note": "C₅H₁₃O₂Si* + H₂O → C₅H₁₄O₂Si + OH*. In r²SCAN+rVV10 its products lie 0.62 eV above that top, which can matter more to its rate. Its cell is the wider one. The layer is crowded, in that its weakest molecule gains 1.0 eV less than a lone one in r²SCAN+rVV10. Any one molecule's loss can relieve that, so a fast loss may only thin the layer. At the end of the path of C₅H₁₃O₂Si* + H₂O → C₅H₁₄O₂Si + OH*, what should leave has one of its H atoms on the metal. So that state isn't the equation's products, and no energy is given for those on the surface. ", "r²SCAN+rVV10": 0.63, "rev-vdW-DF2": 0.58, "optB88-vdW": 0.62}, {"member": "bare Pt(111)", "note": "C₆H₁₅O₃Si* + H₂O → Si(nPr)(OMe)₃ + OH*. In r²SCAN+rVV10 its products lie 0.60 eV above that top, which can matter more to its rate. Its cell is the wider one. The layer is crowded, in that its weakest molecule gains 0.3 eV less than a lone one in r²SCAN+rVV10. Any one molecule's loss can relieve that, so a fast loss may only thin the layer. ", "r²SCAN+rVV10": 1.65, "rev-vdW-DF2": 1.61, "optB88-vdW": 1.68}, {"member": "bare Ru(0001)", "note": "C₆H₁₅O₃Si* + H₂O → Si(nPr)(OMe)₃ + OH*. Its cell is the wider one. The layer is crowded, in that its weakest molecule gains 0.7 eV less than a lone one in r²SCAN+rVV10. Any one molecule's loss can relieve that, so a fast loss may only thin the layer.", "r²SCAN+rVV10": 1.0, "rev-vdW-DF2": 0.96, "optB88-vdW": 0.97}, {"member": "bare TiN(100)", "note": "C₅H₁₃O₂Si* + H₂O → C₅H₁₄O₃Si + H*. In r²SCAN+rVV10 its products lie 0.45 eV above that top, which can matter more to its rate. Its cell is the wider one. ", "r²SCAN+rVV10": 1.57, "rev-vdW-DF2": 1.51, "optB88-vdW": 1.52}, {"member": "wurtzite CoO(0001) with 5.7 bridging OH per nm² (a model of cobalt's native oxide)", "note": "C₅H₁₃O₃Si* + H₂O → C₅H₁₄O₃Si + OH*. In r²SCAN+rVV10 its products lie 1.04 eV above that top, which can matter more to its rate. At the end of the path of C₅H₁₃O₃Si* + H₂O → C₅H₁₄O₃Si + OH*, what should leave has bonded to the rest of the co-reactant. So that state isn't the equation's products, and no energy is given for those on the surface. On the cobalt oxide, rev-vdW-DF2 and optB88-vdW nearly close the slab's gap (to 0.1 and 0.2 eV, against 0.9 in r²SCAN+rVV10 and 2.6 in HSE06-D3(BJ)), so their values there deserve less trust. For two layers' loss by heat they put the products 0.4 to 1.1 eV (18 to 36%) below r²SCAN+rVV10's, where HSE06-D3(BJ) put them 0.3 eV above.", "r²SCAN+rVV10": 1.07, "rev-vdW-DF2": 0.97, "optB88-vdW": 0.97, "HSE06-D3(BJ)": 0.94}], "agreement": {"margin": 0.03, "all methods": {"on_each_member's_sign": {"agree": 12, "disagree": 0}, "on_each_pair's_order": {"agree": 60, "disagree": 1, "too_close_to_tell": 5}}, "rev-vdW-DF2 against r²SCAN+rVV10": {"on_each_member's_sign": {"agree": 12, "disagree": 0}, "on_each_pair's_order": {"agree": 61, "disagree": 0, "too_close_to_tell": 5}, "mean_difference": -0.0508, "mean_absolute_difference_as_percent_of_the_mean_size": 4.6, "mean_absolute_difference_in_changes_between_members_as_percent_of_their_mean_size": 7.4}, "optB88-vdW against r²SCAN+rVV10": {"on_each_member's_sign": {"agree": 12, "disagree": 0}, "on_each_pair's_order": {"agree": 60, "disagree": 0, "too_close_to_tell": 6}, "mean_difference": -0.015, "mean_absolute_difference_as_percent_of_the_mean_size": 3.8, "mean_absolute_difference_in_changes_between_members_as_percent_of_their_mean_size": 12.5}, "HSE06-D3(BJ) against r²SCAN+rVV10": {"on_each_member's_sign": {"agree": 6, "disagree": 0}, "on_each_pair's_order": {"agree": 12, "disagree": 1, "too_close_to_tell": 2}, "mean_difference": 0.0367, "mean_absolute_difference_as_percent_of_the_mean_size": 7.5, "mean_absolute_difference_in_changes_between_members_as_percent_of_their_mean_size": 46.1}, "ωB97M-V against r²SCAN+rVV10": {"on_each_member's_sign": {"agree": 5, "disagree": 0}, "on_each_pair's_order": {"agree": 9, "disagree": 0, "too_close_to_tell": 1}, "mean_difference": 0.094, "mean_absolute_difference_as_percent_of_the_mean_size": 8.5, "mean_absolute_difference_in_changes_between_members_as_percent_of_their_mean_size": 12.9}}}, {"quantity": "the fastest reaction's effective free-energy barrier G at 250 °C and 10 Pa, in eV, such that its rate for a site is (kT/h) exp(−G/kT)", "methods_and_checks": ["Each member is the first loss from one small, full layer, of a molecule from its better-held half (or of the nearest pairs, for a disulfide). A molecule's going back as it came is left out of the losses by heat. Which sorts were searched depends on what lies near those molecules, such as a proton of the face's, so a difference between members may be their packings' doing. A lower path, or another reaction altogether, may exist. Plane-wave PAW DFT on slabs in the DFT code. Learned potentials proposed the structures, r²SCAN+rVV10 converged them, and any other method is a single point on those. Energies have no zero-point terms. The fastest of the searched reactions is taken for each member, by transition-state theory at 250 °C and 10 Pa, so its sort can change along the series. No rate can exceed the gas's collisions with a site. A star marks what is bound to the surface, and an amorphous face is one small patch, whose sites may not be typical. A product can fall back until its by-product leaves, or until a further step uses it up, which is assumed to take a second. An H atom that splits off an arriving molecule on a metal is assumed not to return. This method's transition states missed our check against measurements: r²SCAN+rVV10 put 18 of 19, mostly of small molecules on silicon and metals, lower against the gas than experiments do, and was off by 0.38 eV on average (76% of their mean size, or 3.7 decades in a rate at 250 °C), and rev-vdW-DF2 by 0.30 eV (59%). A second check judged r²SCAN+rVV10's mean errors by pass marks that we fixed beforehand. Its measurements are mostly of small molecules, and its desorptions mostly of weakly bound ones, near 200 K. The 55 free-energy barriers to desorption from metals were 22% off, mostly too high, which passes, but is no better than guessing one value for all (rev-vdW-DF2 was 30% off, mostly too low, and misses). Without Au and Ag r²SCAN+rVV10's error is 32%, which would miss. The 31 on bare oxides and graphite were 18% off, which passes (rev-vdW-DF2 was 29% off, and misses). The 20 prefactors of desorption were 1.5 decades off, mostly too high, which only just passes, but is no better than guessing one value for all. The 16 free-energy barriers to a first reaction on metals were 26% off, mostly too low, which misses (rev-vdW-DF2 was 26% off, mostly too low, and misses). The 14 free-energy barriers to a layer's decomposition on metals were 51% off, mostly too high, which misses, and is no better than guessing one value for all (rev-vdW-DF2 was 50% off, and misses). The worst was four times too high, in a perfect layer that left its fragments no free site, and 3 more layers gave no value. The 10 chances that a precursor reacts at a collision were 4.2 decades off, too high in 8, which misses, and is no better than guessing one value for all (rev-vdW-DF2 was 4.0 decades off, too high in 8, and misses). About half of those references are our estimates from the dose that saturates a face, whereas the calculation is for its best site. The 12 chances that H₂ or CH₄ reacts at a collision with a metal were 1.6 decades off, too high in 12, which passes (rev-vdW-DF2 was 1.0 decades off, too high in 10, and passes). The 43 full layers' densities were 27% off, which misses. On metals the outcome was right for 42 of 43 molecules that react on heating, and 18 of 27 that leave whole, which misses. Another 5 of its slowest cases hadn't ended. No rate was checked for a precursor of Mo, Ru or Hf, on a native oxide, or for any precursor on a layer. These are calculated steps on ideal slabs, and no forecast of whether or where a film grows, even where the methods agree. A rule that we built on such steps called 22 of 50 published cases of selective deposition rightly (44%), where always saying “no selectivity” gets 25."], "members": [{"member": "TiN(111), with a full layer of O in the places of the next N, and H on one O in three", "note": "C₅H₁₃O₃Si* + H₂O → C₅H₁₄O₃Si + OH*. A stretch of its way has no located saddle, and a higher one may lie there. In r²SCAN+rVV10 that rate is 10^-15.9 s⁻¹. Its cell is the wider one. Our oxidised TiN ends in a closed, ordered layer, in which each O is bonded to three Ti, with no terminal OH or open Ti. In r²SCAN+rVV10 at 250 °C, eight inhibitors reacted 3 to 26 decades more slowly on it than on our amorphous TiO₂, so a real, disordered oxide on TiN may be far more reactive.", "r²SCAN+rVV10": 3.01, "rev-vdW-DF2": 3.04, "optB88-vdW": 3.07}, {"member": "amorphous HfO₂ with 6.7 OH per nm²", "note": "C₅H₁₃O₃Si* + H₂O → C₅H₁₄O₃Si + OH*. In r²SCAN+rVV10 its products lie 0.77 eV above that top, which can matter more to its rate. In r²SCAN+rVV10 that rate is 10^-1.1 s⁻¹. The layer is crowded, in that its weakest molecule gains 0.5 eV less than a lone one in r²SCAN+rVV10. Any one molecule's loss can relieve that, so a fast loss may only thin the layer.", "r²SCAN+rVV10": 1.46, "rev-vdW-DF2": 1.55, "optB88-vdW": 1.51, "HSE06-D3(BJ)": 1.59, "ωB97M-V": 1.58}, {"member": "amorphous SiO₂ with 4.1 OH per nm²", "note": "C₅H₁₃O₂Si* + H₂O → C₅H₁₄O₃Si + H*. In r²SCAN+rVV10 that rate is 10^-8.7 s⁻¹. The layer is crowded, in that its weakest molecule gains 0.3 eV less than a lone one in r²SCAN+rVV10. Any one molecule's loss can relieve that, so a fast loss may only thin the layer.", "r²SCAN+rVV10": 2.26, "rev-vdW-DF2": 2.28, "optB88-vdW": 2.29, "HSE06-D3(BJ)": 2.41, "ωB97M-V": 2.38}, {"member": "amorphous Ta₂O₅ with 4.7 OH per nm²", "note": "C₅H₁₃O₃Si* + H₂O → C₅H₁₄O₃Si + OH*. In r²SCAN+rVV10 its products lie 0.91 eV above that top, which can matter more to its rate. In r²SCAN+rVV10 that rate is 10^-4.7 s⁻¹. The layer is crowded, in that its weakest molecule gains 0.3 eV less than a lone one in r²SCAN+rVV10. Any one molecule's loss can relieve that, so a fast loss may only thin the layer. ", "r²SCAN+rVV10": 1.84, "rev-vdW-DF2": 1.85, "optB88-vdW": 2.0, "HSE06-D3(BJ)": 2.04, "ωB97M-V": 2.0}, {"member": "amorphous TiO₂ with 4.1 OH per nm²", "note": "C₅H₁₃O₃Si* + H₂O → C₅H₁₄O₃Si + OH*. In r²SCAN+rVV10 its products lie 1.05 eV above that top, which can matter more to its rate. In r²SCAN+rVV10 that rate is 10^-5.5 s⁻¹. The layer is crowded, in that its weakest molecule gains 0.6 eV less than a lone one in r²SCAN+rVV10. Any one molecule's loss can relieve that, so a fast loss may only thin the layer. ", "r²SCAN+rVV10": 1.92, "rev-vdW-DF2": 1.77, "optB88-vdW": 2.04, "HSE06-D3(BJ)": 2.02, "ωB97M-V": 2.05}, {"member": "amorphous WO₃ with 4.1 OH per nm² (a model of tungsten's native oxide)", "note": "C₅H₁₃O₂Si* + H₂O → C₅H₁₄O₃Si + H*. In r²SCAN+rVV10 its products lie 0.38 eV above that top, which can matter more to its rate. In r²SCAN+rVV10 that rate is 10^-5.6 s⁻¹. D3's coefficients for W switch near these structures, by a step of about 0.13 eV for each such atom, so HSE06-D3(BJ)'s values are less sure. The layer is crowded, in that its weakest molecule gains 0.3 eV less than a lone one in r²SCAN+rVV10. Any one molecule's loss can relieve that, so a fast loss may only thin the layer. ", "r²SCAN+rVV10": 1.93, "rev-vdW-DF2": 2.04, "optB88-vdW": 2.04, "HSE06-D3(BJ)": 2.16, "ωB97M-V": 2.05}, {"member": "bare C54-TiSi₂(001)", "note": "C₅H₁₃O₂Si* + H₂O → C₅H₁₄O₂Si + OH*. In r²SCAN+rVV10 its products lie 0.77 eV above that top, which can matter more to its rate. In r²SCAN+rVV10 that rate is 10^3.2 s⁻¹. ", "r²SCAN+rVV10": 1.02, "rev-vdW-DF2": 1.02, "optB88-vdW": 0.98}, {"member": "bare Mo(110)", "note": "C₅H₁₃O₂Si* + H₂O → C₅H₁₄O₂Si + OH*. In r²SCAN+rVV10 its products lie 0.62 eV above that top, which can matter more to its rate. In r²SCAN+rVV10 that rate is 10^-4.2 s⁻¹. Its cell is the wider one. The layer is crowded, in that its weakest molecule gains 1.0 eV less than a lone one in r²SCAN+rVV10. Any one molecule's loss can relieve that, so a fast loss may only thin the layer. At the end of the path of C₅H₁₃O₂Si* + H₂O → C₅H₁₄O₂Si + OH*, what should leave has one of its H atoms on the metal. So that state isn't the equation's products, and no energy is given for those on the surface. ", "r²SCAN+rVV10": 1.79, "rev-vdW-DF2": 1.69, "optB88-vdW": 1.65}, {"member": "bare Pt(111)", "note": "C₆H₁₅O₃Si* + H₂O → Si(nPr)(OMe)₃ + OH*. In r²SCAN+rVV10 its products lie 0.60 eV above that top, which can matter more to its rate. In r²SCAN+rVV10 that rate is 10^-8.2 s⁻¹. Its cell is the wider one. The layer is crowded, in that its weakest molecule gains 0.3 eV less than a lone one in r²SCAN+rVV10. Any one molecule's loss can relieve that, so a fast loss may only thin the layer. ", "r²SCAN+rVV10": 2.2, "rev-vdW-DF2": 2.31, "optB88-vdW": 2.32}, {"member": "bare Ru(0001)", "note": "C₆H₁₅O₃Si* + H₂O → Si(nPr)(OMe)₃ + OH*. In r²SCAN+rVV10 that rate is 10^-4.5 s⁻¹. Its cell is the wider one. The layer is crowded, in that its weakest molecule gains 0.7 eV less than a lone one in r²SCAN+rVV10. Any one molecule's loss can relieve that, so a fast loss may only thin the layer.", "r²SCAN+rVV10": 1.83, "rev-vdW-DF2": 1.98, "optB88-vdW": 1.96}, {"member": "bare TiN(100)", "note": "C₅H₁₃O₂Si* + H₂O → C₅H₁₄O₃Si + H*. In r²SCAN+rVV10 its products lie 0.45 eV above that top, which can matter more to its rate. In r²SCAN+rVV10 that rate is 10^-8.4 s⁻¹. Its cell is the wider one. ", "r²SCAN+rVV10": 2.23, "rev-vdW-DF2": 2.3, "optB88-vdW": 2.31}, {"member": "wurtzite CoO(0001) with 5.7 bridging OH per nm² (a model of cobalt's native oxide)", "note": "C₅H₁₃O₃Si* + H₂O → C₅H₁₄O₃Si + OH*. In r²SCAN+rVV10 its products lie 1.04 eV above that top, which can matter more to its rate. In r²SCAN+rVV10 that rate is 10^-2.4 s⁻¹. At the end of the path of C₅H₁₃O₃Si* + H₂O → C₅H₁₄O₃Si + OH*, what should leave has bonded to the rest of the co-reactant. So that state isn't the equation's products, and no energy is given for those on the surface. On the cobalt oxide, rev-vdW-DF2 and optB88-vdW nearly close the slab's gap (to 0.1 and 0.2 eV, against 0.9 in r²SCAN+rVV10 and 2.6 in HSE06-D3(BJ)), so their values there deserve less trust. For two layers' loss by heat they put the products 0.4 to 1.1 eV (18 to 36%) below r²SCAN+rVV10's, where HSE06-D3(BJ) put them 0.3 eV above.", "r²SCAN+rVV10": 1.61, "rev-vdW-DF2": 1.68, "optB88-vdW": 1.82, "HSE06-D3(BJ)": 1.67}], "agreement": {"margin": 0.05, "all methods": {"on_each_member's_sign": {"agree": 12, "disagree": 0}, "on_each_pair's_order": {"agree": 55, "disagree": 3, "too_close_to_tell": 8}}, "rev-vdW-DF2 against r²SCAN+rVV10": {"on_each_member's_sign": {"agree": 12, "disagree": 0}, "on_each_pair's_order": {"agree": 56, "disagree": 2, "too_close_to_tell": 8}, "mean_difference": 0.0342, "mean_absolute_difference_as_percent_of_the_mean_size": 3.9, "mean_absolute_difference_in_changes_between_members_as_percent_of_their_mean_size": 18.3}, "optB88-vdW against r²SCAN+rVV10": {"on_each_member's_sign": {"agree": 12, "disagree": 0}, "on_each_pair's_order": {"agree": 56, "disagree": 1, "too_close_to_tell": 9}, "mean_difference": 0.0742, "mean_absolute_difference_as_percent_of_the_mean_size": 5.4, "mean_absolute_difference_in_changes_between_members_as_percent_of_their_mean_size": 19.3}, "HSE06-D3(BJ) against r²SCAN+rVV10": {"on_each_member's_sign": {"agree": 6, "disagree": 0}, "on_each_pair's_order": {"agree": 13, "disagree": 0, "too_close_to_tell": 2}, "mean_difference": 0.145, "mean_absolute_difference_as_percent_of_the_mean_size": 7.9, "mean_absolute_difference_in_changes_between_members_as_percent_of_their_mean_size": 23.2}, "ωB97M-V against r²SCAN+rVV10": {"on_each_member's_sign": {"agree": 5, "disagree": 0}, "on_each_pair's_order": {"agree": 7, "disagree": 0, "too_close_to_tell": 3}, "mean_difference": 0.13, "mean_absolute_difference_as_percent_of_the_mean_size": 6.9, "mean_absolute_difference_in_changes_between_members_as_percent_of_their_mean_size": 5.3}}}]}